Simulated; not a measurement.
{"step": "C2H6* → 2 CH3*", "face": "Mo(321)", "about": "Part of a network of reactions for the thermal atomic layer deposition of Mo on itself. The slab was cut from the crystal at rev-vdW-DF2's lattice (a = 3.149 Å), and is 8.2 Å thick, with its lowest 45% of atoms held. It has narrow (110) terraces, between close-packed steps. In rev-vdW-DF2's tests of this slab with Cl, CO and an adatom, a finer k-mesh than the energies' moved an energy of adsorption by up to 0.02 eV (0.9%), a wider cell (where the site was the same) by 0.010 eV (0.5%), and more held layers by 0.007 eV (0.4%), where the percentages are of those energies' mean size.", "method": "Plane-wave PAW DFT in our DFT code. rev-vdW-DF2 made the structures and vibrations, from starts that learned potentials proposed, and r²SCAN+rVV10, optB88-vdW and RPBE are single points on those structures. optB88-vdW is close kin to rev-vdW-DF2, so their agreement shows little, and RPBE has no dispersion, so it binds large fragments too weakly. A star marks what is adsorbed. Each fragment is alone in its cell on a clean face, where a film that grows is crowded and rough. Energies are electronic, with no zero-point energy unless they say so. The slab is Mo66, with its lowest 30 atoms held, in a cell of 1.11 nm² by 25 Å, with a dipole correction. Its k-mesh is 2×2 shifted for structures and 3×3 for energies, which are extrapolated from a Gaussian smearing of 0.2 eV. Each energy had a search for lower electronic states. rev-vdW-DF2's also tested for a magnet, and the other methods have spin only where it found one. Wavenumbers are with the slab held still, so by the reduced mass the stretch of a bond to one of its atoms is too low, by up to about half where that atom is much the lighter. Reactants and products are each at their lowest found, and apart, from runs that aren't among those timed here. Free molecules and solids were relaxed in rev-vdW-DF2 too, in cells and meshes of their own, and each method has one cutoff for them and the slab. Atoms count as bonded within 1.22 times the sum of their covalent radii plus 0.1 Å, and hollows of different stacking aren't told apart.", "search": "The learned potential PET-MAD began 18 scans and 40 guesses with the bonds half made, and refined the lowest, which it also tried at 24 other places. Another learned potential climbed from 32 copies of the lowest tops. DFT tried 3 of the lowest paths, and a lower one may exist. Moves between sites and conformers are taken to be faster than the step. One calculator jumped between all these structures, which is the likely cause of any warning on its trajectory's energy.", "known_errors": ["Against 15 barriers of small molecules on Ru, Rh, Ir and NiAl, derived from measurements (three are those of functionals that match molecular beams, one of them RPBE), the mean absolute error was 0.41 eV (46% of the mean size) in rev-vdW-DF2, 0.50 (55%) in r²SCAN+rVV10, 0.35 (39%) in optB88-vdW and 0.16 (18%) in RPBE. On average rev-vdW-DF2 put the 7 from the gas 0.56 eV (77%) too low, the 5 splittings on the surface 0.29 eV (31%) too low and the 3 recombinations 0.28 eV (22%) too high. In rev-vdW-DF2, 29 differences between them of over 0.2 eV (0.87 on average) were 58% off, and 86% had the right sign. So rev-vdW-DF2 missed our pass mark (0.2 eV and 25%, with differences under 50% off and 85% right in sign). RPBE met it. Trends between faces are barely tested. No measured case had a halogen, a precursor or a large ligand, or was on Mo or a silicide.", "A random 162 steps were searched again on PET-MAD alone, about three times as hard and from another seed. In rev-vdW-DF2 its top was over 0.1 eV lower (about 14% of a typical barrier) in 24, and that much higher in 11. Only 10 of the lower ones were converged saddles that lead to the products, and those were at most 0.5 eV lower.", "As a test of the program alone, VASP made r²SCAN+rVV10 single points on the same structures for 1099 steps of smaller fragments without spin. Its barriers differed from our DFT code's by a mean 0.004 eV (0.6% of their mean size), and by at most 0.03."], "outcome": "The top is a saddle that was converged on DFT's forces, with a negative curvature along its mode. DFT relaxations from its two sides gave the structures before and after it. Those could stop at 0.05 eV/Å, so either may be a shelf and no true minimum.", "top_above_the_reactants_eV": {"rev-vdW-DF2": 1.55, "r²SCAN+rVV10": 1.56, "optB88-vdW": 1.64, "RPBE": 1.78, "range": "0.23 eV, 14% of their mean size (0.09 eV without RPBE)"}, "top_above_the_free_molecule_eV": {"rev-vdW-DF2": 1.18, "r²SCAN+rVV10": 1.05, "optB88-vdW": 1.24, "RPBE": 1.92, "range": "0.87 eV, 65% of their mean size (0.19 eV without RPBE)", "signs": "agree"}, "reaction_energy_eV": {"rev-vdW-DF2": -1.05, "r²SCAN+rVV10": -1.25, "optB88-vdW": -1.01, "RPBE": -0.91, "range": "0.34 eV, 32% of their mean size (0.24 eV without RPBE)", "signs": "agree"}, "rates": {"about": "By transition-state theory, at kT/h over the highest in free energy of the top and the two sides, with no tunnelling, diffusion or count of equivalent paths. Where two fragments meet, a constant is per site, and is to be multiplied by both coverages. The adsorbate's atoms vibrate harmonically on a rigid slab, with imaginary modes and those under 50 cm⁻¹ raised to that, which understates the entropy of what is loosely bound.", "°C": [200, 300, 400], "forward": {"rev-vdW-DF2_zero_point_change_to_the_top_eV": -0.21, "rev-vdW-DF2_prefactor_over_the_top_at_300_°C_per_s": "1.0e+12", "log10_rate_constant_per_s": {"rev-vdW-DF2": [-2.4, 0.2, 2.0], "r²SCAN+rVV10": [-2.4, 0.2, 2.0], "optB88-vdW": [-3.3, -0.6, 1.4], "RPBE": [-4.8, -1.8, 0.3], "range": [2.4, 2.0, 1.7], "range_without_RPBE": [0.9, 0.8, 0.6]}}, "backward": {"rev-vdW-DF2_zero_point_change_to_the_top_eV": -0.03, "rev-vdW-DF2_prefactor_over_the_top_at_300_°C_per_s": "5.6e+12", "log10_rate_constant_per_s": {"rev-vdW-DF2": [-14.7, -9.9, -6.5], "r²SCAN+rVV10": [-16.9, -11.7, -8.1], "optB88-vdW": [-15.1, -10.3, -6.9], "RPBE": [-15.6, -10.7, -7.2], "range": [2.2, 1.8, 1.6], "range_without_RPBE": [2.2, 1.8, 1.6]}}, "from_the_gas": {"about": "Of an ideal gas that is trapped at every collision, and then either leaves or takes this step, on 15 sites a nm².", "collisions_per_site_and_s_at_10_Pa": [15000.0, 13000.0, 12000.0], "log10_chance_per_collision": {"rev-vdW-DF2": [-13.4, -11.4, -9.9], "r²SCAN+rVV10": [-12.1, -10.3, -9.0], "optB88-vdW": [-14.1, -12.0, -10.4], "RPBE": [-21.4, -18.0, -15.5], "range": [9.3, 7.7, 6.5], "range_without_RPBE": [2.0, 1.7, 1.4]}}}, "in_rev-vdW-DF2": {"apart": {"C2H6*": "C to 1 Mo", "CH3*": "C to 2 Mo"}, "along_the_path": {"before": {"eV_against_the_top_on_the_structures_mesh": -1.55, "parting_C1–C5_Å": 1.52, "bonded": "C to 1 Mo"}, "top": {"eV_against_the_top_on_the_structures_mesh": 0.0, "parting_C1–C5_Å": 2.05, "bonded": "C to 2 Mo; H to 1 Mo (×2); C to 1 Mo"}, "after": {"eV_against_the_top_on_the_structures_mesh": -2.41, "parting_C1–C5_Å": 3.09, "bonded": "C to 2 Mo (×2)"}}, "at_the_top": {"bonds_to_the_slab_Å": {"C1–Mo(s)": [2.29, 2.57], "H4–Mo(s)": [2.07], "C5–Mo(s)": [2.16], "H6–Mo(s)": [1.99]}, "own_bonds_Å": {"C1–H2": 1.12, "C1–H3": 1.1, "C1–H4": 1.14, "C5–H6": 1.21, "C5–H7": 1.1, "C5–H8": 1.1}, "bader_charge_e": -0.42, "bader_charges_e": {"C1": -0.32, "H2": 0.04, "H3": 0.07, "H4": 0.01, "C5": -0.26, "H6": -0.07, "H7": 0.05, "H8": 0.06}, "work_function_eV": {"clean": 4.45, "with_it": 3.8}, "d_band_centre_of_the_bonded_atoms_when_clean_eV": -0.15, "largest_move_of_a_slab_atom_Å": 0.19, "wavenumbers_cm-1": "529i 76 87 130 239 317 333 364 558 684 712 874 1073 1183 1245 1386 1391 1482 1823 2541 2775 2988 3007 3067", "structure_Å": "C1 0.00 0.00 2.09; H2 1.05 0.29 1.81; H3 -0.03 0.08 3.18; H4 -0.26 -1.10 1.96; C5 -1.31 1.57 2.25; H6 -1.99 2.28 1.55; H7 -2.00 1.13 2.99; H8 -0.59 2.26 2.71; Mo(s) 0.54 -0.92 0.06; Mo(s) -1.40 0.99 0.17"}}, "notes": ["In RPBE the reactant lies above the free molecule at this structure, so that method's rates here mean little.", "No barrier was sought between the gas and its adsorbed state."], "run_times": ["a search for a fragment's poses with the learned potential PET-MAD (74 atoms): 112 s on 16 vCPUs (AMD EPYC).", "a search for a step's saddles with the learned potential PET-MAD (74 atoms): 1,430 s on 16 vCPUs (AMD EPYC).", "rev-vdW-DF2 search for a saddle and its ends in our DFT code, with the learned potential PET-MAD choosing the steps (74 atoms): 5,086 s on 16 vCPUs (Intel Xeon).", "rev-vdW-DF2 relaxation of a slab in our DFT code (66 atoms): 29 s on 16 vCPUs (AMD EPYC).", "rev-vdW-DF2 single point on a slab in our DFT code, with a search for lower electronic states, 3 runs (66 to 74 atoms): 16 to 690 s each on 16 vCPUs (AMD EPYC, Intel Xeon).", "r²SCAN+rVV10 single point on a slab in our DFT code, with a search for lower electronic states, 2 runs (66 to 74 atoms): 117 to 235 s each on 16 vCPUs (AMD EPYC, Intel Xeon).", "optB88-vdW single point on a slab in our DFT code, with a search for lower electronic states, 2 runs (66 to 74 atoms): 36 to 68 s each on 16 vCPUs (AMD EPYC).", "RPBE single point on a slab in our DFT code, with a search for lower electronic states, 2 runs (66 to 74 atoms): 34 to 95 s each on 16 vCPUs (AMD EPYC, Intel Xeon).", "searches for saddles and their ends with a learned potential, and not DFT (74 atoms): 26 s on one shared H100.", "rev-vdW-DF2 force constants of an adsorbate by finite differences in our DFT code, 2 runs (74 atoms): 484 to 1,749 s each on 16 vCPUs (Intel Xeon)."]}